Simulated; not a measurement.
{"formula": "NiNb2Te2O10", "space_group": "P-1", "property": "altermagnetism and spin splitting", "method": {"name": "r²SCAN+U (U = 2.4 eV on Ni)", "program": "dft", "known_error": "Its classing of a given order agreed with a second analysis for all 137 antiferromagnets in our tests, so it is as sure as the calculated order and structure."}, "notes": ["The values leave out spin–orbit coupling.", "The remaining notes are on the crystal's structure and ground state.", "In our tests on oxides of divalent Mn or Ni, the gap in r²SCAN with a U was mostly too narrow, by up to 1.8 eV.", "r²SCAN+U can choose the wrong magnetic order, or give one to a crystal that really has none."], "caution": "The crystal's structure or ground state is in some doubt; see the notes after the results.", "structure": {"cell": {"a": 4.976, "b": 6.581, "c": 6.621, "alpha": 83.35, "beta": 71.04, "gamma": 68.72}, "sites": [["Ni", "1a", 0, 0, 0], ["Nb", "2i", 0.3535, 0.3814, 0.8713], ["Te", "2i", 0.2761, 0.2078, 0.4044], ["O", "2i", 0.019, 0.2995, 0.0345], ["O", "2i", 0.28, 0.4006, 0.5975], ["O", "2i", 0.3072, 0.9693, 0.6722], ["O", "2i", 0.3259, 0.8681, 0.1547], ["O", "2i", 0.3967, 0.4153, 0.1794]], "relaxed_in": "r²SCAN+U (U = 2.4 eV on Ni)", "starting_structure": "a calculated one from the Open Quantum Materials Database"}, "values": {"is_altermagnet": false, "largest_spin_moment_within_a_sphere_μB": 1.72}, "ground_state": {"method": "r²SCAN+U", "program": "dft", "energy_above_hull_meV_per_atom": 10, "magnetic_order": "antiferromagnetic"}, "notes_on_the_results": {"notes": ["In the calculated order, spins are parallel out to 4.98 Å, and opposed in all of the Ni–Ni pairs at 6.58 Å and in all at 6.62 Å. The real crystal's pattern can be another.", "It isn't an altermagnet, since a translation takes one spin's atoms to the other's, which makes the two spins' bands the same at every k-point. None of the orders that were searched is one.", "The remaining notes are on the crystal's structure and ground state.", "In rougher runs, whose k-points may differ, another magnetic order lies only 1.9 meV per Ni above the one that is given, and has a gap in r²SCAN+U that is about 0.3 eV narrower."]}}